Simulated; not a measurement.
{"formula": "CrSbF4", "space_group": "Pmn2_1", "property": "magnetic ordering temperature, exchange couplings and magnons", "method": {"name": "r²SCAN+U (U = 1 eV on Cr) fit to collinear orders' energies, with a classical Monte Carlo", "program": "The DFT code and UppASD 6.0.2", "known_error": "On oxides and fluorides with a U it was mostly too low, and came within a quarter of the measured ordering temperature for 7 of 9 in our first test but only 1 of 11 in a second, where it gave 0.1 to 2 times the measured one, and it was far too high for a ferromagnetic iodide."}, "notes": ["These values belong to the calculated collinear order, which may well not be the real one, and another order would have others.", "The couplings are from the energies of collinear orders, with the relaxed crystal held. 13 runs were made, in cells of up to 24 atoms. The k-meshes have 24 to 54 points.", "The model leaves out anisotropy, which can hold a collinear order against a small gain.", "The Curie–Weiss temperature is much rougher than an ordering temperature, and can have the wrong sign where couplings compete.", "A coupling's neighbours are the number of such pairs that an atom of its first site has, on average.", "With the same couplings, quantum spins S would have mean-field and Curie–Weiss temperatures (S + 1)/S times as large as these classical ones.", "With a U the couplings and magnons may still be too strong. Classical spins order too low, which can hide that in the temperature.", "The values leave out spin–orbit coupling.", "The remaining notes are on the crystal's structure and ground state.", "In our tests on five chlorides and bromides, the gap in r²SCAN with a U was up to 1.5 eV too narrow. We have tested no fluoride, whose gap may be several eV too narrow.", "r²SCAN+U can choose the wrong magnetic order, or give one to a crystal that really has none."], "caution": "Some of these results are doubtful; see the notes after them.", "values": {"neel_temperature_K": null, "mean_field_temperature_K": null, "curie_weiss_temperature_K": -117, "model_keeps_the_order": false, "magnon_bandwidth_meV": null, "mean_spins_with_what_they_induce_μB": {"Cr": 3.0}, "chief_couplings": [{"pair": "Cr–Cr", "distance_Å": 3.89, "neighbours": 2, "spins": "opposed", "J_meV": -22.0}, {"pair": "Cr–Cr", "distance_Å": 5.23, "neighbours": 4, "spins": "parallel", "J_meV": 3.5}, {"pair": "Cr–Cr", "distance_Å": 6.04, "neighbours": 4, "spins": "opposed", "J_meV": -0.29}, {"pair": "Cr–Cr", "distance_Å": 6.48, "neighbours": 2, "spins": "parallel", "J_meV": -1.1}, {"pair": "Cr–Cr", "distance_Å": 7.56, "neighbours": 2, "spins": "opposed", "J_meV": 1.6}]}, "structure": {"cell": {"a": 8.06, "b": 3.888, "c": 6.484}, "sites": [["Cr", "2a", 0, 0.0989, 0], ["Sb", "2a", 0, 0.8412, 0.4191], ["F", "2a", 0, 0.1263, 0.676], ["F", "2a", 0, 0.5987, 0.0011], ["F", "4b", 0.2397, 0.0957, 0.9862]], "relaxed_in": "r²SCAN+U (U = 1 eV on Cr)", "starting_structure": "a calculated one from the Alexandria database"}, "ground_state": {"method": "r²SCAN+U", "program": "dft", "energy_above_hull_meV_per_atom": 292, "magnetic_order": "antiferromagnetic"}, "notes_on_the_results": {"notes": ["They are fitted to E = −Σ J e·e over pairs of unit vectors, so a positive J favours parallel spins. There are 5 couplings, out to 7.6 Å, which take in those of longer bonds. The fit has no separate term for 2 bonds within that reach, the shortest at 6.96 Å, so their couplings are either missing or taken in by others. The fit misses the energies by 0.08 meV per spin, where those energies span 55 meV per spin.", "All of one atom's couplings add up to: Cr +53.6 meV. In such a sum each counts as positive where it favours this order. In the model, parallel spins lie 42 meV per spin above this order, with the structure held.", "Cooled in UppASD, the model ends in a spiral or canted state, 0.50 meV per spin below this order. That gain is 1.8% of the cooled state's energy. In that state the Cr–Cr pairs at 5.23 Å that are parallel in this order have a mean cosine of +0.71, and the Cr–Cr pairs at 7.56 Å that are opposed in this order have a mean cosine of 0.00.", "In a classical Monte Carlo (UppASD) the cooled state orders at 94 K, against 211 K in mean field. Since that state isn't the collinear order that was calculated, neither of its temperatures is given as a value.", "The remaining notes are on the crystal's structure and ground state.", "Started from a learned potential's guess instead, DFT relaxes the crystal into another form, with space group Pnnm and 16.69 Å³ per atom, which is 6 meV per atom lower, and which the energy above the hull doesn't count."]}, "run_times": {"this_property": ["r²SCAN+U single point, 11 runs (spin-polarised): from 20 s (12 atoms, 54 k-points) to 47 s (24 atoms, 24 k-points) on 4 vCPUs, summing to 6.8 min.", "r²SCAN+U single point, 2 runs (24 atoms, 3×3×3 k-mesh, spin-polarised): 15 to 16 s each on 16 vCPUs (AMD EPYC).", "UppASD, classical Heisenberg Monte Carlo temperature scan with the model's ground state (4 spins and 28 couplings per cell, supercells of some thousands of spins): 31 s on 16 vCPUs (AMD EPYC).", "Together these used 44 vCPU-minutes."]}}